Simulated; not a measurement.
{"formula": "RuGa2", "space_group": "Fddd", "property": "relaxed structure and ground state", "method": {"name": "optB86b-vdW", "program": "VASP 6.6.1", "in_general": "The crystal is relaxed with density functional theory in VASP, a plane-wave PAW code, using optB86b-vdW, a nonlocal van der Waals functional, with spin. DFT starts from a learned potential's guess (PET-MAD or PET-OMat) where that lies near the starting structure, and from the starting structure too where the guess goes far. A few collinear magnetic orders are tried wherever a moment survives, and the relaxation keeps the starting symmetry unless such an order lowers it. All this is at 0 K, for perfectly ordered crystals, without zero-point energy, spin–orbit coupling or a Hubbard U. VASP gives the energies, forces and stresses, and our own optimiser moves the atoms and the cell, with the stress corrected for the finite cutoff."}, "values": {"volume_Å3_per_atom": 14.19, "density_g_per_cm3": 9.38, "formation_energy_eV_per_atom": -0.382, "band_gap_eV": 0.11, "least_direct_gap_eV": 0.83, "magnetic_order": "none"}, "structure": {"origin_choice": 2, "cell": {"a": 4.753, "b": 8.218, "c": 8.717}, "sites": [["Ru", "8a", 0.125, 0.125, 0.125], ["Ga", "16f", 0.125, 0.4554, 0.125]], "relaxed_in": "optB86b-vdW", "starting_structure": "a calculated one from the Materials Project", "before_relaxation": {"space_group": "Fddd", "origin_choice": 2, "cell": {"a": 4.727, "b": 8.189, "c": 8.69}, "sites": [["Ru", "8a", 0.125, 0.125, 0.125], ["Ga", "16f", 0.125, 0.4559, 0.125]]}}, "notes_on_the_results": {"notes": ["Relaxed RuGa₂: space group Fddd, 6 atoms in the primitive cell, 14.19 Å³ per atom, 9.38 g/cm³", "Neighbours: Ru has 10 Ga (4 at 2.57, 2 at 2.72 and 4 at 2.75 Å). Ga has 5 Ru (2 at 2.57, 1 at 2.72 and 2 at 2.75 Å) and 5 Ga (2 at 2.59, 2 at 2.72 and 1 at 2.79 Å). The shortest Ru–Ru distance is 3.22 Å.", "Formation energy: −0.382 eV per atom, from hcp Ru (space group P6_3/mmc) and α-Ga (space group Cmce).", "Magnetism: no moments survive from a start with parallel spins.", "Band gap (optB86b-vdW): 0.11 eV, indirect, from Γ to a point near k = (0.68, 0, 0). The least direct gap is 0.83 eV, at a point near k = (0, 0, 0.55). Here k is in the reciprocal axes of the conventional cell."]}, "run_times": {"this_calculation": ["VASP, optB86b-vdW single point, 3 runs (6 atoms): from 30 s (63 k-points, spin-polarised, light settings) to 45 s (256 k-points) on 16 vCPUs, summing to 1.9 min.", "The learned potential PET-OMat, finite-difference Hessian to precondition DFT's relaxation (6 atoms): 10 s on 4 vCPUs (AMD EPYC).", "VASP, optB86b-vdW relaxation (6 atoms, 5×5×5 k-mesh, 3 steps): 2.0 min on 16 vCPUs (AMD EPYC).", "VASP, optB86b-vdW single point with band energies (6 atoms, 240 k-points, bands at 301 k-points): 2.1 min on 16 vCPUs (AMD EPYC).", "Together these used 97 vCPU-minutes."]}}